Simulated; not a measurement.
{"property": "binding of a point defect to a dislocation", "host": "GaN", "host_structure": "wurtzite", "dislocation": "threading edge (a-type) dislocation", "burgers_vector": "1/3⟨11-20⟩, 3.18 Å long", "line": "[0001]", "glide_plane": "{1-100}", "form": "8 ring (rings as seen along the line), which in r²SCAN lies 0.12 eV/Å above the lowest form found", "defect": "F in place of N", "series": ["Substitutes for N, and its vacancy, at the threading edge (a-type) dislocation (8 ring) in GaN, by defect", "F in place of N at the dislocations of GaN, by dislocation"], "definition": "The defect's energy in the perfect crystal less that at its best place found at the core, each over the same cell without it, so that a positive value means attraction. The defect is defined by the atoms added and removed, and may take any shape. The main value has the Fermi level at the middle of each method's own gap, and on each side the charge that HSE06 makes stable there, among those found. The cores' own bands keep their filling.", "cell": "A periodic cell of 680 atoms, 10.4 Å long along the line, has two straight dislocations of opposite sign. Each lies 18 Å from the nearest other, and the cell was strained to cancel its mean stress, except along the line. One dislocation takes the defect.", "method": "Plane-wave PAW DFT in our DFT code, at 0 K, with no vibrations or spin–orbit coupling. Every run has a cutoff of 330 eV (the middle of its fade, and below the program's default for many elements) and Gaussian smearing of 0.01 eV. r²SCAN relaxed the structures, at its own lattice. The values in HSE06 and a dielectric-dependent r²SCAN hybrid (18.4% exact exchange, which is 1/ε∞ in r²SCAN) are single points on those. Each supercell's energy follows our DFT code's search for lower electronic states, magnetic ones included. The reference is a perfect supercell of 672 atoms with the same length along the line. Forces are under 0.02 eV/Å, at the k-point (¼, ¼, ¼). Charged cells have Kumagai and Oba's correction, with r²SCAN's static permittivity (a mean of 9.9), and the two cells are aligned by the potential at the atoms farthest from the cores. A charge counts only where our own test finds its carriers bound to the defect, and not spread through the cell or along a core. A carrier that only a hybrid's own relaxation would trap is missed.", "search": "At the core the learned potential PET-MAD made 60 relaxations, from unlike sites and from random leaps. At each charge of the main search another learned potential relaxed 40 starts. DFT relaxed 18 structures: the lowest of those and some sites picked for their strain or bonding, and at other charges its own lowest and some with a bond opened. The perfect crystal was searched likewise, with 8 in DFT.", "known_errors": "This kind of calculation missed its small check against measurements. In Si, r²SCAN binds neutral O 44% and neutral B 90% more strongly than measured, and neutral Au 53% more weakly, though measurements average over sites. A weaker check of sites, mostly against images of nitride alloys, passed with 9 of 10: in eight cases in GaN, AlN and diamond (four from one experiment) r²SCAN puts the solute on the observed side of the core, as its size alone would, and in GaN it picks the dislocation that gathers more Al, but not the one that gathers more Mg. Binding energies in other hosts, and the charge levels, are unchecked. In 15 repeats, a cell with 1.8 times the atoms changed r²SCAN's binding by 0.025 eV (3%) on average, and by up to 0.08 eV (20%) for a charged dopant in GaAs. In 5, a longer line changed it by 0.016 eV (1%) on average. In 29 random cases, two searches from different seeds, one twice as wide and neither with exchanges of atoms, gave main values within 0.05 eV in 25. For a vacancy and an interstitial in SiC they differed by 0.6 and 0.7 eV (19 and 66%). In 6 cases the energy at some charge differed by over 0.1 eV, so the other charges and the levels are less sure. On 67 bindings in 14 semiconductors, r²SCAN in VASP differed by 0.024 eV (2%) on average, and at most by 0.18 eV (43%), for Cu in InP. That leaves out five in which VASP ended in another spin state, and those in which it gave no value. In 58 tests of r²SCAN, PBEsol and RPBE on small cells, these settings gave forces within 0.5% of those at 600 eV with the default cores.", "doubts": ["Some of these results are doubtful; see the notes after them."], "charge": {"at_the_core": 0, "in_the_perfect_crystal": 2}, "binding_energy_eV": {"r²SCAN": 2.66, "HSE06": 2.37, "dielectric-dependent r²SCAN hybrid": 2.48}, "agreement": "All find attraction. They span 0.29 eV, or 12% of their mean size.", "by_charge": {"+2": {"r²SCAN at the core": "2 Ga at 1.90 Å, 0.0 μB", "r²SCAN in the perfect crystal": "4 Ga at 2.21–2.25 Å, 0.0 μB", "binding_eV": {"r²SCAN": 1.96, "HSE06": 1.94}}, "+1": {"r²SCAN at the core": "2 Ga at 1.90 Å, 1.0 μB", "r²SCAN in the perfect crystal": "3 Ga at 2.04–2.06 Å, 1.0 μB", "binding_eV": {"r²SCAN": 3.52}}, "0": {"r²SCAN at the core": "2 Ga at 1.90–1.91 Å, 0.0 μB", "r²SCAN in the perfect crystal": "3 Ga at 1.93–2.27 Å, 0.0 μB", "binding_eV": {"r²SCAN": 4.49, "HSE06": 4.51}}, "−1": {"r²SCAN at the core": "2 Ga at 1.90 Å, 1.0 μB", "r²SCAN in the perfect crystal": "not calculated"}, "−2": {"r²SCAN at the core": "2 Ga at 1.89 Å, 0.0 μB", "r²SCAN in the perfect crystal": "leaves electrons in a band"}}, "charge_levels": {"about": "Transitions between the charges that count, in eV above the perfect crystal's valence edge, so with no shallow, hydrogen-like ones. HSE06 has only the charges that r²SCAN makes stable in or near its gap, at the core or in the crystal. The core's are given only within the window in which the clean core stays neutral, as judged by the clean array's bands and by opening or forming a bond to trap two carriers, with like trials of one. Here it's narrowed by a deeper trap, which separate runs found by relaxing a guest's charged form without the guest.", "r²SCAN": {"crystal's_gap": 2.37, "in_the_perfect_crystal": {"+2/0": 2.1}, "window": [0.5, 2.03], "at_the_core": {"+2/+1": 0.74, "+1/0": 0.94, "0/−2": 1.63}, "binding_eV_with_the_Fermi_level_at_the_window's_ends": [1.96, 5.14]}, "HSE06": {"crystal's_gap": 3.21, "in_the_perfect_crystal": {"+2/0": 2.68}, "window": [0.65, 2.76], "at_the_core": {"+2/+1": 1.34, "+1/0": 1.44, "0/−2": 2.22}, "binding_eV_with_the_Fermi_level_at_the_window's_ends": [1.94, 5.59]}}, "by_place": {"about": "r²SCAN's binding at each unlike place that it relaxed, with the charge 0 there and in the perfect crystal. It leaves out 1 where the defect didn't hold that charge or the other dislocation changed, which may be lower.", "columns": ["x from the core's middle (Å)", "y", "the clean site's volume (% over the crystal's)", "nearest atoms", "binding (eV)"], "rows": [[0.0, -0.5, 4.4, "2 Ga at 1.90–1.91 Å", 4.49], [0.0, 1.1, 4.4, "2 Ga at 1.90–1.92 Å", 4.31], [0.0, -0.6, 4.4, "2 Ga at 1.89–1.91 Å", 3.61], [2.6, 1.4, 15.1, "2 Ga at 1.94 Å", 3.49], [0.0, 1.1, 4.4, "2 Ga at 1.86–1.93 Å", 3.36], [3.9, 2.7, 3.4, "3 Ga at 2.10–2.13 Å", 2.78], [1.4, -1.7, -7.5, "3 Ga at 1.97–2.14 Å", 2.46]]}, "structures_in_r²SCAN": {"about": "Of the main states. Atoms are given in Å from the guest, with z along the line, and at the core y normal to {1-100}. The crystal's nearest neighbours are 1.95 Å apart. A Löwdin charge depends on its basis, and suits only a comparison of the two places.", "clean_core": {"period_ang": 5.18, "in_5.18_ang_of_line": {"rings_of_3_4_5_or_7_atoms": {}, "atoms_without_their_four_usual_neighbours": {"Ga bonded to 3 N": 1, "N bonded to 3 Ga": 1}}, "shortest_and_longest_bonds_ang": {"Ga–N": [1.82, 2.22]}, "least_and_greatest_bond_angle_deg": [90, 129]}, "at_the_core": {"ang_from_the_core's_middle": 0.5, "side": "the extra half-plane's (compressed)", "clean_site's_Voronoi_volume_percent_over_the_crystal's": 4.4, "clean_site's_neighbours": {"Ga": 3}, "electron's_potential_energy_at_the_clean_site_over_the_far_atoms'_eV": 0.89, "nearest_atoms": "2 Ga at 1.90–1.91 Å", "ang_off_its_site": 0.16, "host_atoms_that_moved_over_0.3_bonds": 6, "Lowdin_charge_e": -0.4, "moment_added_to_the_cell_muB": 0.0, "atoms": ["F 0.00 0.00 0.00", "Ga 1.51 -0.95 0.65", "Ga -1.60 -0.82 0.64", "Ga 0.02 0.52 -2.48", "N 2.75 0.24 -0.06", "N -2.79 0.44 -0.04", "N -1.52 -2.56 -0.06", "N 1.43 -2.67 -0.07", "N -1.49 -0.76 2.53", "N 1.43 -0.91 2.53", "N -0.65 2.99 0.00", "N 1.39 -0.84 -2.66", "N -1.48 -0.74 -2.66", "Ga 2.50 1.95 0.72", "Ga -2.32 2.27 0.58", "Ga 0.02 -0.06 3.39", "Ga 2.80 0.24 -1.99", "Ga -0.62 2.82 -1.92", "Ga -2.82 0.43 -1.99"]}, "in_the_perfect_crystal": {"nearest_atoms": "4 Ga at 2.21–2.25 Å", "ang_off_its_site": 0.02, "host_atoms_that_moved_over_0.3_bonds": 0, "Lowdin_charge_e": -0.41, "moment_added_to_the_cell_muB": 0.0, "charge_correction_eV": 0.23, "atoms": ["F 0.00 0.00 0.00", "Ga -1.81 1.05 0.72", "Ga 1.81 1.05 0.72", "Ga 0.00 -2.09 0.72", "Ga 0.00 0.00 -2.25", "N 1.59 0.92 2.59", "N -1.59 0.92 2.59", "N 0.00 -1.84 2.59", "N -1.59 2.76 -0.01", "N 1.59 2.76 -0.01", "N 3.19 -0.01 -0.01", "N -3.19 -0.01 -0.01", "N 1.60 0.92 -2.60", "N -1.60 0.92 -2.60", "N 1.60 -2.76 -0.01", "N -1.60 -2.76 -0.01", "N 0.00 -1.85 -2.60", "Ga 0.00 0.00 3.22"]}}, "notes_on_the_results": {"doubts": ["With the guest replaced by N again, with or without one displaced atom put back on its site, the dislocation relaxed up to 0.41 eV below the clean cell in r²SCAN. In every method such a fall is taken off the binding of each state whose core has changed in that way, which for the main one is 0.29 eV in r²SCAN, 0.48 eV in HSE06 and 0.88 eV in the dielectric-dependent r²SCAN hybrid. A state that is only about halfway there is unsure by the whole fall, and a level includes any difference between its two charges' falls.", "Atoms over two bonds from the defect moved by up to 0.8 Å, so the core has shifted or been rebuilt, and the value holds for one defect in each 10 Å of line."]}, "run_times": ["r²SCAN relaxation of the host alone in the dipole's cell, with a search for lower electronic states, in our DFT code (680 atoms): 1,029 s on 32 vCPUs (AMD EPYC).", "a search of a defect's sites and shapes, with the learned potential PET-MAD, 2 runs (672 to 680 atoms): 217 to 352 s each on 16 vCPUs (AMD EPYC, Intel Xeon).", "r²SCAN relaxation of the defect in the dipole's cell, with a search for lower electronic states, in our DFT code, 18 runs (680 atoms): 40 to 161 s each on one H100.", "relaxations with a learned potential, and not DFT, 9 runs (672 to 680 atoms): 8 to 25 s each on one shared H100.", "r²SCAN relaxation of the host after the guest has left, in the dipole's cell, with a search for lower electronic states, in our DFT code, 9 runs (680 atoms): 43 to 57 s each on one H100.", "HSE06 single point of the defect in the dipole's cell, with a search for lower electronic states, in our DFT code, 4 runs (680 atoms): 86 to 88 s each on one H100.", "HSE06 single point of the host alone in the dipole's cell, with a search for lower electronic states, in our DFT code (680 atoms): 77 s on one H200.", "HSE06 single point of the host after the guest has left, in the dipole's cell, with a search for lower electronic states, in our DFT code (680 atoms): 86 s on one H100.", "r²SCAN relaxation of carriers that the clean core traps, in the dipole's cell, with a search for lower electronic states, in our DFT code, 2 runs (680 atoms): 3,060 to 13,334 s each on 32 vCPUs (AMD EPYC).", "r²SCAN relaxation of carriers that the clean core traps, in the dipole's cell, with a search for lower electronic states, in our DFT code, 7 runs (680 atoms): 47 to 89 s each on one H100.", "HSE06 single point of carriers that the clean core traps, in the dipole's cell, with a search for lower electronic states, in our DFT code (680 atoms): 86 s on one H100.", "dielectric-dependent r²SCAN hybrid single point of the defect in the dipole's cell, with a search for lower electronic states, in our DFT code (680 atoms): 109 s on one H100.", "dielectric-dependent r²SCAN hybrid single point of the host alone in the dipole's cell, with a search for lower electronic states, in our DFT code (680 atoms): 110 s on one H100.", "dielectric-dependent r²SCAN hybrid single point of the host after the guest has left, in the dipole's cell, with a search for lower electronic states, in our DFT code (680 atoms): 109 s on one H100.", "r²SCAN relaxation of the host alone in the perfect supercell, with a search for lower electronic states, in our DFT code (672 atoms): 531 s on 32 vCPUs (AMD EPYC).", "r²SCAN relaxation of the defect in the perfect supercell, with a search for lower electronic states, in our DFT code, 8 runs (672 atoms): 38 to 118 s each on one H100.", "HSE06 single point of the defect in the perfect supercell, with a search for lower electronic states, in our DFT code, 2 runs (672 atoms): 82 s each on one H100.", "HSE06 single point of the host alone in the perfect supercell, with a search for lower electronic states, in our DFT code (672 atoms): 81 s on one H100.", "dielectric-dependent r²SCAN hybrid single point of the defect in the perfect supercell, with a search for lower electronic states, in our DFT code (672 atoms): 105 s on one H100.", "dielectric-dependent r²SCAN hybrid single point of the host alone in the perfect supercell, with a search for lower electronic states, in our DFT code (672 atoms): 99 s on one H200."]}